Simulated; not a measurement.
{"formula": "FrLi2As", "space_group": "Pmmn", "property": "electric field gradients and quadrupole couplings", "method": {"name": "r²SCAN+rVV10", "program": "dft", "known_error": "In our tests on 74 crystals, 83 quadrupole couplings of various elements lay typically 10% from the measured ones, and within 25% four times in five, though small ones can be far off."}, "notes": ["The gradients are for atoms at rest. Vzz is the tensor's principal value of largest size. A coupling is the size of eQVzz/h, for the isotope's tabulated quadrupole moment Q (Stone, IAEA, INDC(NDS)-0833, 2021).", "We haven't compared a gradient at Fr with measurement, so the known error doesn't cover it.", "The values leave out spin–orbit coupling.", "The remaining notes are on the crystal's structure and ground state.", "Nearly all the compounds of Fr from which the hull is built are copies of like elements' compounds, so a missing competing phase is likelier than usual."], "caution": "The crystal's structure or ground state is in some doubt; see the notes after the results.", "values": {"sites": {"Fr": {"Vzz_1e21_V_per_m2": -23.5, "asymmetry": 0.21}, "Li": {"Vzz_1e21_V_per_m2": 0.31, "asymmetry": 0.0, "isotope": "7Li", "quadrupole_coupling_size_MHz": 0.298, "highest_NQR_line_MHz": 0.149}, "As": {"Vzz_1e21_V_per_m2": 5.63, "asymmetry": 0.48, "Vzz_axis": "along c", "isotope": "75As", "quadrupole_coupling_size_MHz": 42.3, "highest_NQR_line_MHz": 22.0}}}, "structure": {"origin_choice": 2, "cell": {"a": 4.482, "b": 7.058, "c": 6.861}, "sites": [["Fr", "2a", 0.25, 0.25, 0.0918], ["Li", "4e", 0.25, 0.0653, 0.5752], ["As", "2b", 0.25, 0.75, 0.3776]], "relaxed_in": "r²SCAN+rVV10", "starting_structure": "a guess, made by putting other elements into another crystal's structure, with its cell estimated from like compounds, by learned potentials and a fit to DFT's volumes"}, "ground_state": {"method": "r²SCAN+rVV10", "program": "dft", "energy_above_hull_meV_per_atom": 0, "magnetic_order": "none"}, "notes_on_the_results": {"notes": ["By Löwdin's projections, As's p orbital along the axis of Vzz holds 1.63 electrons, and the two across it 1.65 each on average. These counts move charge from anions to cations, so they compare only between sites with like neighbours, and to about 0.03 electron. In our tests an imbalance of under 0.2 electron followed the gradient poorly.", "The remaining notes are on the crystal's structure and ground state.", "At its size, the gap in r²SCAN+rVV10 is typically 20 to 40% too narrow, by our tests, and can be under half the real one."]}, "run_times": {"this_property": ["r²SCAN+rVV10 single point with electric field gradients (8 atoms, 200 k-points): 32 s on 4 vCPUs (Intel Xeon).", "r²SCAN+rVV10 single point (8 atoms, 200 k-points): 44 s on 4 vCPUs (Intel Xeon).", "Together these used 5.1 vCPU-minutes."]}}